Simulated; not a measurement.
{"formula": "Sr3SnS4", "space_group": "I4/mmm", "property": "surface energy and band edges", "of": {"face": "(1 0 1)", "terminations": ["SnS, with SrS at 1.33 Å beneath it as cut", "SrS, with SrS at 1.34 Å and SrS at 2.68 Å beneath it as cut"]}, "method": {"name": "r²SCAN+rVV10 on a slab, with HSE06 for the band edges that are marked so", "program": "dft", "known_error": "We haven't tested such a face's values against measurement."}, "notes": ["The cut breaks 10.0 Sr–S (2.98 to 2.99 Å) and 5.0 Sn–S (2.97 to 2.98 Å) bonds per nm², for the two new faces together.", "The slab's two sides differ, so its energy and stress are their means, and any pair of numbers is in the order of the terminations.", "The slab is bare and stoichiometric. A learned potential (PET-OMat) chose its cut and starting positions, from which r²SCAN+rVV10 relaxed it, with its middle held. A reconstruction may have been missed.", "The remaining notes are on the crystal's structure and ground state.", "The gap in r²SCAN+rVV10 is typically 20 to 30% too narrow, by our tests.", "With spin–orbit coupling a gap in r²SCAN+rVV10 is usually too narrow, so it needn't be nearer the real one than the gap without."], "caution": "Some of these results are doubtful; see the notes after them.", "structure": {"cell": {"a": 5.963, "c": 11.948}, "sites": [["Sr", "2a", 0, 0, 0], ["Sr", "4d", 0, 0.5, 0.25], ["Sn", "2b", 0, 0, 0.5], ["S", "4c", 0, 0.5, 0], ["S", "4e", 0, 0, 0.2518]], "relaxed_in": "r²SCAN+rVV10", "starting_structure": "a calculated one from the Alexandria database", "slab": {"atoms": 32, "thickness_A": 21.3, "surface_cell": {"a": 5.96, "b": 7.31, "gamma": 114.1}}}, "values": {"mean_surface_energy_J_per_m2": 0.69, "ionisation_energy_eV": null, "electron_affinity_eV": null, "mean_tensile_surface_stress_averaged_over_directions_N_per_m": 0.4, "outer_atoms_move_out_from_slab_middle_A": [{"Sn": -0.25, "S": -0.13}, {"Sr": -0.06, "S": 0.07}]}, "ground_state": {"method": "r²SCAN+rVV10", "program": "dft", "energy_above_hull_meV_per_atom": 32, "magnetic_order": "none"}, "notes_on_the_results": {"notes": ["Once relaxed, the slab seems to have an electric field inside, which tilts its levels from one face to the other. So its levels are unreliable, and aren't given as values.", "Relaxed in a learned potential, the crystal itself gains a little by distorting, which may have lowered this surface energy by up to 0.04 J/m².", "The final run, on a finer mesh than the relaxation's, leaves forces of up to 0.11 eV/Å, so the moves are rough.", "The values leave out spin–orbit coupling, which takes the crystal's gap from 1.13 to 1.03 eV, and can move both band edges.", "Another cut of this face gives 0.61 J/m², as the mean of its two sides.", "Another cut of this face gives 0.71 J/m²."]}, "run_times": {"this_property": ["The learned potential PET-OMat, first guess at the structure, which DFT may not use (8 atoms): 9 s on 4 vCPUs (AMD EPYC).", "The learned potential PET-OMat, screening and relaxations of candidate slabs, 3 runs (at most 128 atoms): from 37 s (1 face) to 1.8 min (12 faces) on 16 vCPUs, summing to 3.6 min.", "r²SCAN+rVV10 single point, 14 runs (cell with vacuum): from 12 s (32 atoms, 16 k-points) to 46 s (64 atoms, 8 k-points) on 16 vCPUs (AMD EPYC), summing to 5.6 min.", "r²SCAN+rVV10 single point, 9 runs: from 11 s (8 atoms, 80 k-points) to 31 s (24 atoms, 9 k-points, cell with vacuum) on 4 vCPUs (AMD EPYC), summing to 3.0 min.", "r²SCAN+rVV10 relaxation in a fixed cell, 10 runs (cell with vacuum): from 12 s (24 atoms, 9 k-points, 5 steps) to 87 s (64 atoms, 6 k-points, 9 steps) on 16 vCPUs (AMD EPYC), summing to 5.7 min.", "r²SCAN+rVV10 single point with band energies, 5 runs (cell with vacuum): from 27 s (32 atoms, 16 k-points, bands at 17 k-points) to 1.8 min (64 atoms, 6 k-points, bands at 17 k-points) on 16 vCPUs (AMD EPYC), summing to 5.5 min.", "r²SCAN+rVV10 single point with band energies, 2 runs (8 atoms, bands at 1 k-point): 6 s (75 k-points) and 7 s (32 k-points) on 4 vCPUs (AMD EPYC).", "HSE06 single point with band energies (8 atoms, 75 k-points, bands at 4 k-points): 21 s on 16 vCPUs (AMD EPYC).", "HSE06 single point, 5 runs (cell with vacuum): from 28 s (24 atoms, 9 k-points) to 93 s (48 atoms, 4 k-points) on 16 vCPUs (AMD EPYC), summing to 4.5 min.", "Together these used 7.0 vCPU-hours.", "These runs were for 5 cuts of its faces together."]}}